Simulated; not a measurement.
{"material": "Cmcm CaAg(010) on Pm-3m LaZn(111)", "family": "joints between two conductors", "design": {"substrate": "LaZn", "film": "CaAg", "fit": 1}, "method": "One abrupt interface between two stoichiometric slabs in vacuum, at 0 K, with the film strained to the substrate. Indices are on the axes of each space group's standard setting. Each crystal was relaxed beforehand in r²SCAN+rVV10 in VASP. The learned potential PET-MAD ranked its faces and endings, and with D3 chose the arrangement, and but for magnetic metals and some other magnets set the film's thinning and inner displacements and each slab's far face, which DFT holds as they are. r²SCAN+rVV10 in our DFT code (PAW, 480 eV, dipole correction) relaxed up to 6 Å on each side of the interface, and the same atoms of each slab alone, for up to three pairs of endings. The values are those of the pair with the highest work of separation less the cost of its two cuts, which is the potential's less what the bare slabs gain in DFT.", "check_against_measurements": {"summary": "The works were compared with published values for 30 pairs. The 6 pairs of solid elements, whose values rest on estimated surface energies, were 0.27 J/m² off (root mean square), but the 24 of a metal on a carbide, nitride or boride, mostly measured as liquid drops and then raised by 28% (the median by which the solid metals' calculated surface energies exceed their liquids' measured surface tensions), were 1.3 J/m² too high on average, and their differences hardly beat predicting none (1.15 against 1.26 J/m²). The work functions of 41 faces, nearly all of elements, were 0.31 eV off, and 0.11 eV too low on average. Works between other compounds, and the distance, are unchecked. About a fifth of the library was added after this comparison: most of its magnets, ordered alloys and semimetals, every crystal of over 24 atoms, and those with Pr, Nd or a noble gas.", "properties": {"work of separation": {"bar": "missed, with an error in a change of 1.18 J/m², against a bar of 0.45 and 1.44 for predicting no change", "least_change_taken_as_resolved": "1.45 J/m²"}, "contact potential": {"bar": "missed, with an error in a change of 0.41 eV, against a bar of 0.30 and 0.82 for predicting no change", "least_change_taken_as_resolved": "0.45 eV"}}}, "warnings": ["Nothing tests how far the two crystals would react in time, or whether this interface could be grown. Other faces, endings or oxygen contents can give very different values."], "substrate": {"formula": "LaZn", "space_group": "Pm-3m", "lattice_lengths_A": [3.736, 3.736, 3.736], "face": "(111)", "cells_in_the_ending": 1, "outer_planes_before_relaxing": "Zn, La at 1.1 Å, Zn at 2.2 Å", "on_the_relaxed_bare_face": "each element's outermost atom lies at a depth of 0.0 Å for Zn and 0.6 Å for La", "bare_work_function_eV": 3.23}, "film": {"formula": "CaAg", "space_group": "Cmcm", "lattice_lengths_A": [3.979, 11.276, 4.695], "face": "(010)", "cells_in_the_ending": 1, "outer_planes_before_relaxing": "Ca, Ag at 0.8 Å, Ag at 2.4 Å", "on_the_relaxed_bare_face": "each element's outermost atom lies at a depth of 0.0 Å for Ca and 0.8 Å for Ag", "note": "The lattice lengths are the unstrained crystal's, and the bare levels the strained film's.", "bare_work_function_eV": 2.87}, "fit": "4 cells of CaAg(010) on 3 of LaZn(111), with [201] along [1-21], in 72.5 Å² and 84 atoms; the film is strained by −0.4% and −2.5% in the plane and +1.6% along its normal", "values": {"work_of_separation_J_per_m2": 1.52, "shortest_distance_across_A": 2.63, "contact_potential_eV": -0.36}, "standard_errors": {}, "definitions": {"work_of_separation_J_per_m2": "The energy to part the interface into two relaxed slabs, with the film still strained.", "shortest_distance_across_A": "The shortest distance between an atom of the substrate and one of the film.", "contact_potential_eV": "The film's work function less the substrate's, on the bare faces that join."}, "search": ["the learned potential PET-MAD, with D3's dispersion, relaxed 32 placings of 2 pairs of endings, and has a work of separation of 1.52 J/m² for this one", "LaZn ends, before relaxing and in one cell of its face, in Zn, La at 1.1 Å, Zn at 2.2 Å", "CaAg ends, before relaxing and in one cell of its face, in Ca, Ag at 0.8 Å, Ag at 2.4 Å"], "other_endings": ["in the same DFT with LaZn ending in La, Zn at 1.1 Å, La at 2.2 Å, which ranks 0.23 J/m² behind: contact potential +0.36 eV and work of separation 1.31 J/m², with a bare work function of 2.51 eV for LaZn and Ag–Zn nearest across (its joined cell's furthest atom, of Ag, moved 0.72 Å)"], "bonding": "shortest distance across 2.63 Å (Ag–Zn, the film's atom first); contacts within 1.17 times their covalent radii and 0.7 Å of both atoms' shortest: Ag–Zn 4.1 per nm² at 2.63–2.75 Å, Ca–Zn 11.0 per nm² at 2.90–3.31 Å, Ag–La 1.4 per nm² at 3.36 Å, Ca–La 5.5 per nm² at 3.52–3.74 Å", "structure": {"cell_A": [[0.0, 9.152, 0.0], [-7.926, -4.576, 0.0], [0.0, 0.0, 40.96]], "symbols": "La Zn La Zn La Zn La Zn La Zn La Zn La Zn La Zn La Zn La Zn La Zn La Zn La Zn La Zn La Zn La Zn La Zn La Zn Ca Ag Ag Ca Ca Ag Ag Ca Ca Ag Ag Ca Ca Ag Ag Ca Ca Ag Ag Ca Ca Ag Ag Ca Ca Ag Ag Ca Ca Ag Ag Ca Ca Ag Ag Ca Ca Ag Ag Ca Ca Ag Ag Ca Ca Ag Ag Ca", "substrate_atoms": 36, "positions_from_the_learned_potential_A": [[-5.29, -0.01, 6.59], [-5.29, 3.04, 7.48], [-2.64, 1.52, 8.59], [-5.29, -0.0, 9.62], [-5.29, 3.05, 10.72], [-2.64, 1.53, 11.77], [-5.28, -0.0, 12.85], [-5.37, 3.14, 13.95], [-2.79, 1.61, 14.93], [-5.23, -0.03, 16.43], [-5.5, 3.21, 17.14], [-3.14, 1.62, 17.97], [-0.01, 9.14, 6.59], [-0.01, 3.04, 7.48], [-5.29, 6.1, 8.59], [-0.0, -0.0, 9.62], [-0.01, 3.05, 10.72], [-5.28, -3.05, 11.77], [-7.93, 4.58, 12.85], [-7.92, -1.64, 13.94], [-5.06, -2.91, 14.83], [-7.84, 4.62, 15.82], [-0.01, 2.79, 17.12], [-5.06, -2.89, 17.8], [-2.65, 4.56, 6.59], [-2.65, 7.62, 7.48], [-0.0, 6.1, 8.59], [-2.65, 4.58, 9.62], [-2.65, -1.53, 10.72], [-0.0, 6.1, 11.77], [-2.64, 4.58, 12.85], [-2.49, 7.7, 13.96], [-7.9, 1.36, 14.93], [-2.64, 4.66, 16.41], [-2.27, 7.84, 17.25], [-0.13, 5.63, 17.96], [-1.21, 6.18, 34.37], [-0.22, -0.11, 33.58], [-2.2, -1.26, 31.92], [-7.16, 2.75, 31.14], [-2.21, -1.26, 28.72], [-7.16, 2.75, 27.93], [-3.2, 0.46, 26.24], [-0.22, -0.11, 25.45], [-1.25, 6.15, 23.03], [-0.22, -0.1, 22.43], [-2.3, -1.3, 20.53], [-1.17, 1.47, 20.12], [-5.17, 3.89, 34.37], [-4.18, -2.4, 33.58], [-6.17, -3.54, 31.92], [-3.2, 5.03, 31.14], [-6.17, -3.55, 28.72], [-3.2, 5.04, 27.93], [-7.16, -1.83, 26.24], [-4.19, -2.4, 25.45], [-5.15, 3.93, 22.99], [-4.23, -2.42, 22.16], [-6.05, -3.48, 20.2], [-5.18, -0.44, 19.6], [-7.16, -1.83, 34.37], [-6.16, 1.03, 33.58], [-0.22, 4.46, 31.92], [-5.18, -0.69, 31.14], [-0.22, 4.46, 28.72], [-5.18, -0.69, 27.93], [-1.22, 6.18, 26.24], [-6.17, 1.03, 25.45], [-7.11, -1.81, 22.99], [-6.15, 1.04, 22.27], [-0.15, 4.4, 20.44], [-7.26, 2.86, 20.11], [-3.19, 0.46, 34.37], [-2.2, 3.32, 33.58], [-4.19, 2.18, 31.92], [-1.22, 1.6, 31.14], [-4.19, 2.17, 28.72], [-1.22, 1.6, 27.93], [-5.18, 3.89, 26.24], [-2.21, 3.32, 25.45], [-3.24, 0.45, 23.03], [-2.19, 3.34, 22.27], [-4.21, 2.28, 20.44], [-2.98, 4.91, 19.59]], "relaxed_positions_A": [[-5.29, -0.01, 6.59], [-5.29, 3.04, 7.48], [-2.64, 1.52, 8.59], [-5.29, -0.0, 9.62], [-5.29, 3.05, 10.72], [-2.64, 1.53, 11.77], [-5.28, 0.0, 12.85], [-5.34, 3.08, 13.88], [-2.73, 1.55, 14.92], [-5.29, -0.07, 16.31], [-5.43, 3.01, 17.0], [-3.05, 1.53, 18.06], [-0.01, 9.14, 6.59], [-0.01, 3.04, 7.48], [-5.29, 6.1, 8.59], [-0.0, -0.0, 9.62], [-0.01, 3.05, 10.72], [-5.28, -3.05, 11.77], [-7.93, 4.58, 12.85], [-7.94, -1.56, 13.87], [-5.23, -3.0, 14.9], [-7.89, 4.6, 16.02], [-0.13, 2.94, 17.01], [-5.45, -3.13, 17.95], [-2.65, 4.56, 6.59], [-2.65, 7.62, 7.48], [-0.0, 6.1, 8.59], [-2.65, 4.58, 9.62], [-2.65, -1.53, 10.72], [0.0, 6.1, 11.77], [-2.64, 4.58, 12.85], [-2.63, 7.65, 13.94], [-7.96, 1.46, 14.93], [-2.71, 4.63, 16.31], [-2.51, 7.72, 17.18], [-0.22, 5.75, 18.05], [-1.12, 6.23, 34.48], [-0.13, -0.06, 33.69], [-2.12, -1.2, 32.03], [-7.07, 2.8, 31.25], [-2.12, -1.21, 28.83], [-7.07, 2.8, 28.04], [-3.11, 0.51, 26.35], [-0.14, -0.06, 25.56], [-1.16, 6.22, 23.09], [-0.11, -0.05, 22.46], [-2.22, -1.26, 20.52], [-1.01, 1.55, 20.12], [-5.08, 3.94, 34.48], [-4.09, -2.35, 33.69], [-6.08, -3.49, 32.03], [-3.11, 5.09, 31.25], [-6.08, -3.49, 28.83], [-3.11, 5.09, 28.04], [-7.07, -1.78, 26.35], [-4.1, -2.35, 25.56], [-5.04, 3.96, 23.09], [-4.1, -2.34, 22.26], [-5.96, -3.43, 20.51], [-5.22, -0.46, 19.57], [-7.07, -1.78, 34.48], [-6.08, 1.08, 33.69], [-0.13, 4.52, 32.03], [-5.09, -0.63, 31.25], [-0.14, 4.51, 28.83], [-5.09, -0.63, 28.04], [-1.13, 6.23, 26.35], [-6.08, 1.08, 25.56], [-7.04, -1.74, 23.09], [-6.07, 1.1, 22.3], [-0.15, 4.54, 20.51], [-7.11, 2.96, 20.1], [-3.1, 0.51, 34.48], [-2.11, 3.37, 33.69], [-4.1, 2.23, 32.03], [-1.13, 1.65, 31.25], [-4.1, 2.23, 28.83], [-1.13, 1.65, 28.04], [-5.09, 3.94, 26.35], [-2.12, 3.37, 25.56], [-3.14, 0.49, 23.09], [-2.11, 3.38, 22.31], [-4.08, 2.2, 20.51], [-3.02, 4.88, 19.57]], "largest_force_eV_per_A": 0.027}, "run_times": ["structure search with the learned potential PET-MAD and D3 (84 atoms): 112 s on 16 vCPUs (AMD EPYC).", "r²SCAN+rVV10 relaxation of a slab in our DFT code, 3 runs (48 to 84 atoms): 243 to 1,894 s each on 16 vCPUs (Intel Xeon).", "r²SCAN+rVV10 single point of a slab in our DFT code, 3 runs (48 to 84 atoms): 316 to 1,255 s each on 16 vCPUs (Intel Xeon).", "r²SCAN+rVV10 relaxation of a slab in our DFT code, 2 runs (36 atoms): 58 to 103 s each on 16 vCPUs (Intel Xeon).", "r²SCAN+rVV10 single point of a slab in our DFT code, 2 runs (36 atoms): 71 to 125 s each on 16 vCPUs (Intel Xeon)."]}